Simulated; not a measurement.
{"property": "how strain changes a hop's barrier", "host": "bixbyite Sc2O3", "formula": "Sc2O3", "defect": "an interstitial H", "symbol": "H_i", "method": "Plane-wave PAW DFT, in a supercell of 160 sites with one k-point away from Γ, Gaussian smearing of 0.01 eV and no symmetry, at 0 K and without vibrations, dispersion or spin–orbit coupling. The starts are the lowest form and the highest saddle of the lowest path for long-range travel that a search with elastic bands had found in r²SCAN, without strain and with an older build. r²SCAN relaxed the atoms to 0.005 eV/Å without strain, and to 0.01 at each strain of the series. The saddle, to twice those forces, came from a minimum-mode search that tested its curvature and order once but not its ends, and was mostly followed by relaxations across that mode and our own Newton steps along it. HSE06 and PBEsol each moved the atoms again, without strain. Each method has its own lattice and elastic constants, and its cutoff's middle is 570 eV in r²SCAN, 510 eV in HSE06 and 510 eV in PBEsol. Each relaxed cell was searched for lower electronic states. A strained one starts from the unstrained structure and magnetic order, so another form may come lower under strain. Dipoles come from the stress less the perfect supercell's, averaged over the defect's own symmetry. Charged formation energies have Kumagai and Oba's correction, with r²SCAN's static permittivity and its slope in the strain. Their dipoles take the band edge's own slope, in place of the program's estimated offset. A barrier is a plain difference of energies.", "known_error": "This kind missed its check against measurements. The main methods missed five measured migration volumes, all small, by 93% of their mean size on average. Only one was in a host with a gap, germanium, where r²SCAN has the right sign but over twice the size. No saddle's anisotropy was checked. A migration volume can depend on the supercell's size, mostly in oxides and Ge. In r²SCAN a larger supercell changed 13 of 77 migration volumes by over 10% and 0.5 Å³, with a median of 19% among those. Ten of them were among the 32 in oxides, and two among the five in Ge.", "definitions": "Strain and stress are positive in tension. The conventional cell's a lies along x and its b in the plane of x and y, and tensors are listed as xx, yy, zz, yz, xz and xy. The elastic dipole is minus the formation energy's slope in the strain, with the atoms' chemical potentials fixed. The relaxation volume is that energy's slope in the pressure, where 1 Å³ is 6.24 meV/GPa. It's the crystal's change of volume at a fixed number of sites. An atom's listed neighbours are only its nearest, and may leave out bonds that are over about a tenth longer. A charged defect's values depend on where its electrons go, and have the Fermi level tied to the valence band's top unless they name the conduction band. Where a strain splits either edge, dipoles and slopes take its mean. The barrier is the saddle's energy over the lowest form's, which needn't lie beside it, and leaves out the defect's formation. The migration dipole is the saddle's less the mean over the lowest form's orientations, and a positive migration volume means that pressure raises the barrier. Under biaxial strain the crystal is a film on the named plane with a free face, and under uniaxial stress a bar along the named direction with free sides, both by linear elasticity. Slopes are for the printed orientation under each equivalent plane or direction. The series takes at each sign the one that lowers the energy most, as if the defect could turn, and does so for the form and the saddle separately, so it gives the easiest copy of this hop, which needn't be enough for long-range travel. The barrier's slopes hold only while a strain splits the lowest form's orientations by less than kT.", "notes": ["Another saddle on the path lay within 0.15 eV of this one, and could become the highest under strain.", "This charge needn't be the stable one at a given Fermi level.", "At a biaxial strain of +2% in r²SCAN, the saddle may have changed its form, as an atom moved 0.56 Å."], "host_crystal": {"space_group": "Ia-3", "a_b_c_Å": {"r²SCAN": [9.834, 9.834, 9.834], "HSE06": [9.825, 9.825, 9.825], "PBEsol": [9.788, 9.788, 9.788]}, "volume_per_atom_Å3": {"r²SCAN": 11.89, "HSE06": 11.85, "PBEsol": 11.72}, "bulk_modulus_GPa": {"r²SCAN": 182, "HSE06": 182, "PBEsol": 179}, "elastic_constants_in_r²SCAN_GPa": {"C11": 288, "C12": 129, "C44": 93}, "band_gap_eV": {"r²SCAN": 4.44, "HSE06": 5.71, "PBEsol": 3.86}, "gap_under_pressure_meV_per_GPa": {"r²SCAN": 8.3, "HSE06": 8.1, "PBEsol": 6.1}}, "lowest_form": {"charge": -1, "net_spin_μB": 0, "structure_in_r²SCAN": {"point_group_within_0.1_Å": "3", "in_words": "One H lies between the sites, with 4 Sc at 2.10 to 2.24 Å and 6 O at 2.34 to 2.43 Å.", "nearest_atoms_Å": ["H 0.00 0.00 0.00", "Sc 1.35 0.98 1.28", "Sc 0.98 -1.28 -1.35", "Sc -1.28 1.35 -0.98", "Sc -1.29 -1.29 1.29", "O -0.09 2.27 0.53", "O 2.27 -0.53 0.09", "O -0.53 -0.09 -2.27", "O -0.10 0.02 2.42", "O 0.02 -2.42 0.10", "O -2.42 -0.10 -0.02"]}, "Bader_charges_and_volumes_in_r²SCAN": "H -0.61 e and 6.9 Å³; the perfect host's O -1.40 e and 14.1 Å³; the perfect host's Sc +2.10 e and 8.6 Å³", "elastic_dipole_eV": {"r²SCAN": [4.0, 4.0, 4.0, 0.8, 0.8, -0.8], "HSE06": [4.2, 4.2, 4.2, 0.8, 0.8, -0.8], "PBEsol": [3.7, 3.7, 3.7, 0.8, 0.8, -0.8]}, "relaxation_volume_Å3": {"r²SCAN": 3.6, "HSE06": 3.7, "PBEsol": 3.3}, "relaxation_volume_with_the_Fermi_level_at_the_conduction_band_Å3": {"r²SCAN": 2.2, "HSE06": 2.4, "PBEsol": 2.4}}, "saddle": {"charge": -1, "net_spin_μB": 0, "structure_in_r²SCAN": {"point_group_within_0.1_Å": "1", "in_words": "One H lies between the sites, with 2 Sc at 1.90 to 1.97 Å, 3 O at 2.04 to 2.12 Å and 1 Sc at 2.33 Å. The host's other largest moves are O by 0.49 Å.", "nearest_atoms_Å": ["H 0.00 0.00 0.00", "Sc 1.85 -0.41 -0.17", "Sc -0.74 1.82 -0.14", "O 0.76 1.23 -1.43", "O 0.58 -1.61 1.24", "O -1.68 0.36 1.25", "Sc -0.43 -0.44 -2.24"]}, "Bader_charges_and_volumes_in_r²SCAN": "H -0.54 e and 6.4 Å³", "elastic_dipole_eV": {"r²SCAN": [4.4, 4.0, 8.4, -1.9, -3.7, 2.1], "HSE06": [4.6, 4.0, 8.7, -2.0, -3.7, 2.1], "PBEsol": [4.4, 3.9, 7.7, -1.5, -3.3, 2.0]}, "relaxation_volume_Å3": {"r²SCAN": 4.9, "HSE06": 5.1, "PBEsol": 4.8}, "relaxation_volume_with_the_Fermi_level_at_the_conduction_band_Å3": {"r²SCAN": 3.6, "HSE06": 3.8, "PBEsol": 3.8}}, "hop": {"largest_moves_between_its_ends": "H by (-0.8, -1.1, -1.5) Å", "barrier_eV": {"r²SCAN": 1.52, "HSE06": 1.54, "PBEsol": 1.42}, "migration_dipole_eV": {"r²SCAN": [0.4, -0.1, 4.4, -1.9, -3.7, 2.1], "HSE06": [0.4, -0.2, 4.5, -2.0, -3.7, 2.1], "PBEsol": [0.6, 0.1, 3.9, -1.5, -3.3, 2.0]}, "migration_volume_Å3": {"r²SCAN": 1.4, "HSE06": 1.4, "PBEsol": 1.4}, "slopes_of_the_barrier": {"meV_per_%_of_biaxial_strain": {"(0 0 1)": {"r²SCAN": 37, "HSE06": 37, "PBEsol": 28}, "(0 1 0)": {"r²SCAN": -48, "HSE06": -50, "PBEsol": -44}, "(1 0 0)": {"r²SCAN": -39, "HSE06": -40, "PBEsol": -35}}, "meV_per_%_of_strain_under_uniaxial_stress": {"[1 1 0]": {"r²SCAN": -12, "HSE06": -12, "PBEsol": -15}, "[1 -1 0]": {"r²SCAN": 40, "HSE06": 40, "PBEsol": 36}, "[1 0 -1]": {"r²SCAN": -64, "HSE06": -65, "PBEsol": -58}, "[1 0 1]": {"r²SCAN": 27, "HSE06": 27, "PBEsol": 25}, "[0 1 -1]": {"r²SCAN": -38, "HSE06": -39, "PBEsol": -32}, "[0 1 1]": {"r²SCAN": 8, "HSE06": 9, "PBEsol": 6}}}, "classical_rates_with_an_assumed_prefactor_of_1e13_per_s": {"at_400_°C": {"log10_of_hops_per_s": {"r²SCAN": 1.6, "HSE06": 1.5, "PBEsol": 2.4}, "factor_at_1_GPa_of_pressure": {"r²SCAN": 0.86, "HSE06": 0.86, "PBEsol": 0.86}, "range_of_the_methods_in_decades": 0.9}}}, "agreement_of_the_methods": "Each of the defect's volumes and slopes has 3 methods. Of the 14 that aren't close to zero, they agree on every sign, and their range is a median 10% of the largest size.", "series_in_r²SCAN": {"hydrostatic_pressure": {"volume_change_%": [-1.5, 0.0, 1.5], "pressure_GPa": [2.83, 0.0, -2.64], "lowest_form": {"mean_distance_from_H_to_its_4_nearest_Sc_Å": [2.128, 2.138, 2.148]}, "saddle": {"mean_distance_from_H_to_its_2_nearest_Sc_Å": [1.92, 1.934, 1.948]}, "barrier_eV": [1.545, 1.521, 1.499]}, "biaxial_strain_on_(0 0 1)_unless_another_is_named": {"strain_%": [-2.0, -1.0, 0.0, 1.0, 2.0], "stress_GPa": [-6.42, -3.11, 0.0, 2.92, 5.64], "volume_change_per_unit_strain": 1.1, "lowest_form": {"mean_distance_from_H_to_its_4_nearest_Sc_Å": [2.122, 2.13, 2.138, 2.146, 2.153]}, "saddle": {"plane": ["(0 0 1)", "(0 0 1)", null, "(0 1 0)", "(0 1 0)"], "mean_distance_from_H_to_its_2_nearest_Sc_Å": [1.887, 1.91, 1.934, 1.935, 1.955]}, "barrier_eV": [1.419, 1.477, 1.521, 1.465, 1.363]}, "uniaxial_stress_along_[1 1 0]_unless_another_is_named": {"strain_%": [-1.0, 0.0, 1.0], "stress_GPa": [-2.34, 0.0, 2.25], "volume_change_per_unit_strain": 0.42, "lowest_form": {"direction": ["[1 1 0]", null, "[1 -1 0]"], "mean_distance_from_H_to_its_4_nearest_Sc_Å": [2.135, 2.138, 2.141]}, "saddle": {"direction": ["[1 -1 0]", null, "[1 0 -1]"], "mean_distance_from_H_to_its_2_nearest_Sc_Å": [1.92, 1.934, 1.932]}, "barrier_eV": [1.491, 1.521, 1.468]}}, "run_times": ["r²SCAN relaxation and search for lower states of the perfect supercell, in the DFT code (160 atoms): 311 s on 8 vCPUs (AMD EPYC).", "r²SCAN relaxation and search for lower states, in the DFT code (161 atoms): 474 s on 8 vCPUs (AMD EPYC 9755).", "r²SCAN relaxations and searches for lower states under strain of the perfect supercell, in the DFT code, 6 runs (160 atoms): 551 to 1,122 s each on 8 vCPUs (AMD EPYC).", "r²SCAN relaxations and searches for lower states under strain, in the DFT code (161 atoms): 2,844 s on 8 vCPUs (AMD EPYC 9755).", "r²SCAN saddle search and search for lower states, in the DFT code (161 atoms): 1,168 s on 8 vCPUs (AMD EPYC 9755).", "r²SCAN saddle searches and searches for lower states under strain, in the DFT code (161 atoms): 5,994 s on 8 vCPUs (Intel Xeon).", "HSE06 relaxation and search for lower states of the perfect supercell, in the DFT code (160 atoms): 33 s on one H200.", "HSE06 relaxation and search for lower states, in the DFT code (161 atoms): 37 s on one H100.", "HSE06 saddle search and search for lower states, in the DFT code (161 atoms): 35 s on one H100.", "PBEsol relaxation and search for lower states of the perfect supercell, in the DFT code (160 atoms): 114 s on 8 vCPUs (AMD EPYC).", "PBEsol relaxation and search for lower states, in the DFT code (161 atoms): 159 s on 8 vCPUs (AMD EPYC 9755).", "PBEsol saddle search and search for lower states, in the DFT code (161 atoms): 271 s on 8 vCPUs (AMD EPYC 9755)."]}